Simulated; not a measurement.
{"formula": "BaZn2Si2O7", "space_group": "Cmcm", "property": "core-level binding energy in X-ray photoemission", "of": {"line": "Ba 3d5/2"}, "method": {"name": "HSE06 without the valence electrons' spin–orbit coupling, with a core electron taken out of one atom in a supercell of 96 atoms, and the valence electrons relaxed (ΔSCF)", "program": "dft", "known_error": "In our tests without moments, this calculation in HSE06 put 15 measured lines of elements past Ti too low by 0.4 to 2.8 eV, and in our runs it put the 3d lines of Ba and Cs about 5 eV below estimates that add r²SCAN's shift to the metal's measured line, so only differences between one element's crystals should be set against measurements."}, "notes": ["The hole leaves the supercell charged. The DFT code adds 0.63 eV for its periodic images, with the electrons' permittivity of 2.8 to 3.0 that it gives in r²SCAN.", "Counted from the valence band's top, an energy tells as much of that top as of the atom's charge, and a spectrum that is counted from the Fermi level would lie higher.", "The energies are the calculation's own, with no measured line to set their scale. In the supercell, the DFT code's search for a lower state of the electrons was off. Satellites, vibrations and surfaces are left out.", "The remaining notes are on the crystal's structure and ground state.", "The gap in r²SCAN is typically 20 to 30% too narrow, by our tests."], "structure": {"cell": {"a": 12.96, "b": 7.838, "c": 6.625}, "sites": [["Ba", "4c", 0, 0.2335, 0.25], ["Zn", "8e", 0.2747, 0, 0], ["Si", "8g", 0.1187, 0.7962, 0.25], ["O", "4c", 0, 0.881, 0.25], ["O", "8g", 0.1929, 0.9663, 0.25], ["O", "16h", 0.1317, 0.3104, 0.5445]], "relaxed_in": "r²SCAN", "starting_structure": "a calculated one from the Materials Project"}, "values": {"binding_energy_from_the_valence_band_top_eV": 773.6, "counted_from": "the valence band's top"}, "ground_state": {"method": "r²SCAN", "program": "dft", "energy_above_hull_meV_per_atom": 0, "magnetic_order": "none"}, "notes_on_the_results": {"notes": ["The same calculation in plain r²SCAN gives 777.34 eV. Part of that difference is the core's own, and alike in all of the element's crystals.", "The remaining notes are on the crystal's structure and ground state.", "The crystal's relaxation began in space group Cmc2_1 with 24 atoms in the primitive cell, and ended within 0.03 Å of the higher symmetry of space group Cmcm."]}, "run_times": {"this_property": ["HSE06 single point (24 atoms, 16 k-points): 18 s on 16 vCPUs (AMD EPYC).", "r²SCAN DFPT permittivity and Born charges with their ground state (24 atoms, 36 k-points, further k-points of its own for the field's response): 21 s on 16 vCPUs (AMD EPYC).", "pydefect, image-charge correction: 2 s on 4 vCPUs (AMD EPYC).", "HSE06 ΔSCF core-level binding energy from a ground state and a spin-polarised core-hole run (96 atoms, 4 k-points): 31 min on 32 vCPUs (AMD EPYC).", "r²SCAN single point (24 atoms, 16 k-points): 11 s on 4 vCPUs (AMD EPYC).", "r²SCAN ΔSCF core-level binding energy from a ground state and a spin-polarised core-hole run (96 atoms, 4 k-points): 1.8 min on 16 vCPUs (AMD EPYC).", "Together these used 17 vCPU-hours."]}}